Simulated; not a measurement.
{"series": "Capture at the levels of Si_As–Zn_Ga in zinc-blende GaAs", "what_changes": "the charge", "about": "These values are gathered from the members' own records, and the series may have further members that aren't given here. A pair of members is compared in the methods that have both. The methods disagree on it if two put it in opposite orders, each by more than any stated margin, and it's otherwise too close to tell if one is within that margin. Signs are counted likewise. A percentage is null where the mean size is within the margin. Agreement between methods doesn't show that they're right.", "quantities": [{"quantity": "the level above the valence band, in eV", "methods_and_checks": ["DFT, in supercells of 120 to 224 sites, with the screened hybrid HSE06, r²SCAN with 1/ε∞ of exact exchange (DD-r²SCAN), the middle-range hybrid HISS and plain r²SCAN. Each has its own band edges and its own curves, along the line between the two charges' minima. A small v is a vacancy. HSE06's levels passed their lab check, missing 55 measured ones, mostly in Si, Ge and GaN, by 0.13 eV on average (10% of the gap), while HISS's and r²SCAN's failed it. HSE06's differences within a host missed by 0.14 eV, nearly their own mean size, its only three in oxides were about 0.4 eV too shallow, and no gate oxide or silicon nitride was checked."], "members": [{"member": "(0/-1)", "HSE06": 0.2, "DD-r²SCAN": 0.2, "r²SCAN": 0.12}, {"member": "(-1/-2)", "note": "Its own record has further notes.", "HSE06": 0.61, "DD-r²SCAN": 0.61, "HISS": 0.77, "r²SCAN": 0.44}]}, {"quantity": "the mean of the two charges' relaxation energies, in eV", "methods_and_checks": ["DFT, in supercells of 120 to 224 sites, with the screened hybrid HSE06, r²SCAN with 1/ε∞ of exact exchange (DD-r²SCAN), the middle-range hybrid HISS and plain r²SCAN. Each has its own band edges and its own curves, along the line between the two charges' minima. A small v is a vacancy. These missed their lab check: 20 in HSE06, mostly in GaN, were too large by 0.17 eV on average (53% of their mean), as an offset and not a factor, though changes within a host were good to 28%."], "members": [{"member": "(0/-1)"}, {"member": "(-1/-2)", "note": "Its own record has further notes. r²SCAN's rests on an extended curve."}]}, {"quantity": "the classical barrier to capturing an electron, in eV, where the level is in the gap and the curves give one under 2.5", "methods_and_checks": ["DFT, in supercells of 120 to 224 sites, with the screened hybrid HSE06, r²SCAN with 1/ε∞ of exact exchange (DD-r²SCAN), the middle-range hybrid HISS and plain r²SCAN. Each has its own band edges and its own curves, along the line between the two charges' minima. A small v is a vacancy. These missed their lab check: half of 16 in HSE06 were 0.12 to 2.3 eV where the measured activation energy is under 0.09, so a high one doesn't show that the real capture is slow."], "members": [{"member": "(0/-1)", "note": "HSE06's and DD-r²SCAN's rest on an extended curve."}, {"member": "(-1/-2)", "note": "Its own record has further notes."}]}, {"quantity": "the classical barrier to capturing a hole, in eV, where the level is in the gap and the curves give one under 2.5", "methods_and_checks": ["DFT, in supercells of 120 to 224 sites, with the screened hybrid HSE06, r²SCAN with 1/ε∞ of exact exchange (DD-r²SCAN), the middle-range hybrid HISS and plain r²SCAN. Each has its own band edges and its own curves, along the line between the two charges' minima. A small v is a vacancy. These missed their lab check: half of 16 in HSE06 were 0.12 to 2.3 eV where the measured activation energy is under 0.09, so a high one doesn't show that the real capture is slow."], "members": [{"member": "(0/-1)", "note": "HSE06's, DD-r²SCAN's, HISS's and r²SCAN's rest on an extended curve.", "HSE06": 0.08, "HISS": 0.04, "r²SCAN": 0.07}, {"member": "(-1/-2)", "note": "Its own record has further notes. HSE06's, DD-r²SCAN's, HISS's and r²SCAN's rest on an extended curve."}]}]}